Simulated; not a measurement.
{"formula": "KTlAg2Cl6", "space_group": "R3", "property": "refractive index and optical absorption", "method": {"name": "r²SCAN+rVV10 by independent particles, moved to HSE06's gap, without excitons, local fields, phonons or spin–orbit coupling", "program": "dft", "known_error": "In our tests on 54 crystals with direct gaps over 1.2 eV, it missed the refractive index measured below the gap by 3% on average, while Abbe numbers were about a quarter too high, and absorption near the edge was often only half the measured."}, "notes": ["If p, d or f levels of Tl form a band edge, spin–orbit coupling mixes them, which can brighten a weak or forbidden transition, though not one that parity forbids, and can shrink the spread between polarisations.", "The onsets share the error of HSE06's gap. In our tests on 80 compounds of Cu or Ag, HSE06 missed the measured gap by 0.35 eV on average, and was usually too narrow.", "In our tests on five halides of Tl or Pb, HSE06's gap with the coupling was 0.4 to 1.0 eV narrower than the measured one.", "The remaining notes are on the crystal's structure and ground state.", "r²SCAN+rVV10 puts Cu's and Ag's filled d levels too high, so such a compound's gap is typically 1 to 2 eV too narrow, and can close."], "caution": "Some of these results are doubtful; see the notes after them.", "structure": {"cell": {"a": 6.911, "c": 18.969}, "sites": [["K", "3a", 0, 0, 0], ["Tl", "3a", 0, 0, 0.4815], ["Ag", "3a", 0, 0, 0.2888], ["Ag", "3a", 0, 0, 0.8081], ["Cl", "9b", 0.011, 0.3434, 0.2202], ["Cl", "9b", 0.0157, 0.6075, 0.0599]], "relaxed_in": "r²SCAN+rVV10", "starting_structure": "a calculated one from the Alexandria database"}, "values": {"refractive_index_at_long_wavelengths": 1.96, "electronic_permittivity": 3.85, "refractive_index_at_589_nm": 2.15, "refractive_index_at_589_nm_by_polarisation": {"across c": 2.15, "along c": 2.14}, "birefringence_at_long_wavelengths": 0.009, "birefringence_at_589_nm": 0.012, "abbe_number": null, "onset_of_direct_absorption_at_1_per_μm_eV": 2.14, "onset_above_band_gap_eV": 0.22, "onset_of_direct_absorption_at_10_per_μm_eV": 2.56, "direct_absorption_at_589_nm_per_μm": 0.85, "efficiency_of_an_ideal_solar_cell_0.5_μm_thick_by_direct_absorption_percent": 18.5}, "ground_state": {"method": "r²SCAN+rVV10", "program": "dft", "energy_above_hull_meV_per_atom": 33, "magnetic_order": "none"}, "notes_on_the_results": {"notes": ["Every transition is moved up by 0.95 eV, which makes the least direct gap 1.93 eV, as in HSE06. That is also its band gap, to within 0.02 eV.", "The transition across r²SCAN+rVV10's least direct gap, at Γ, is weak: its Kane energy 2|p|²/m is 0.07 eV, as a mean over polarisations (0.11 across c and 0.00 along c). That is summed over the 2 transitions within about 0.03 eV of the lowest. The first transition at that point whose mean Kane energy is 1 eV or more lies 2.44 eV higher.", "Some polarisation reaches 1 per μm at 2.09 eV, and at 2.22 eV all of them do, a spread of 0.13 eV. By axis, it is first reached at 2.09 eV across c and 2.22 eV along c.", "Up to 9 eV, the mean ε₂, smoothed by 0.1 eV, has peaks of 1.2 at 2.5 eV, 1.7 at 3.3 eV, 1.9 at 3.9 eV and 3.9 at 6.5 eV.", "Light of 589 nm lies above the direct gap, so the index there is the real part of a complex one, which we haven't tested and which can change fast with the wavelength. The mean index rises by 0.0434 from 656 to 486 nm, for an Abbe number of 26.5, which doesn't count, since the crystal absorbs at or near those wavelengths.", "Sunlight (AM1.5G) offers 16.6 mA/cm² above the band gap of 1.92 eV, of which a film 500 nm thick on a mirror, with no reflection at its front, absorbs 12.5. With only the radiative loss of a perfect absorber with that gap, a film's efficiency would be 18.5%."]}, "run_times": {"this_property": ["HSE06 single point with band energies (10 atoms, 4×4×4 k-mesh, bands at 1 k-point): 34 s on 16 vCPUs (Intel Xeon).", "r²SCAN+rVV10 single point with independent-particle optics (10 atoms, 5×5×5 k-mesh, 99 bands, k·p interpolation between the k-points): 86 s on 4 vCPUs (Intel Xeon).", "r²SCAN+rVV10 single point with independent-particle optics (10 atoms, 5×5×5 k-mesh, 1 k-point for the optics, 16 empty bands): 71 s on 4 vCPUs (Intel Xeon).", "Together these used 20 vCPU-minutes."]}}